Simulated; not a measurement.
{"series": "The residual resistivity of metals with Nb on sites of the host, about 12 for each 100 of all the crystal's sites", "what_changes": "the host", "about": "These values are gathered from the members' own records, and the series may have further members that aren't given here. A pair of members is compared in the methods that have both. The methods disagree on it if two put it in opposite orders, each by more than any stated margin, and it's otherwise too close to tell if one is within that margin. Signs are counted likewise. A percentage is null where the mean size is within the margin. Agreement between methods doesn't show that they're right.", "quantities": [{"quantity": "the residual resistivity, in µΩ·cm", "methods_and_checks": ["The Kubo–Greenwood formula on plane-wave DFT in VASP, with our own extrapolation from an added scattering rate η to none, in three random supercells of about 200 sites, with their atoms at rest after relaxations by a learned potential and then PBEsol. The cells' scatter leaves a value unsure by several per cent or more, in all the methods alike, so close members' order is unsure. We didn't calculate whether a crystal would hold so much disorder. We compared about 680 of our results with about 3 defects for each 100 sites, in PBEsol, with the dilute limit by another method and program, which they needn't match exactly. In hosts with ample carriers, about 530 defects with no spin gave a median of 0.99 times that limit, with four fifths between 0.78 and 1.22 times, and all between 0.3 and 2.5. Another 70 weak scatterers, whose limit is under 5 µΩ·cm, gave 0.8 to 2.3 times, and 34 that were run with spin 0.2 to 1.9. In semimetals and other hosts with few carriers, 46 gave 0.1 to 3.3 times. That leaves out the cases that we call unresolved and ten whose guests lay in another place, and no larger amount was compared. The functionals share these errors, so their spread is no bound on them. This method narrowly passed its lab check on crystals. r²SCAN (or PBEsol, for three with moments) was off by a factor of 1.32 on average, where our limit for passing is 1.35, against the measured residual resistivities of 21 crystals with 2 to 26% of vacancies or solutes. It gave 0.6 to 1.3 times the measured value, but 3.5 times for one nitride whose perfect crystal is unstable. It put in the right order all ten pairs that differ only in amount, and whose measured values differ by over 20%. None had interstitials or exchanged atoms, and none was of NiAl, TiN, Ru, Mo, Rh or Ir."], "members": [{"member": "Cu (fcc), with 12.0 for each 100 of all its sites", "r²SCAN": 125.0, "PBEsol": 124.0, "LDA": 123.0}, {"member": "Al (fcc), with 12.0 for each 100 of all its sites", "r²SCAN": 82.3, "PBEsol": 80.1, "LDA": 79.7}, {"member": "Ir (fcc), with 12.0 for each 100 of all its sites", "note": "Spin–orbit coupling, which these values lack, raised the resistivity of a lone defect of their sort by 23% in our other runs.", "r²SCAN": 35.0, "PBEsol": 33.7, "LDA": 33.2}, {"member": "Mo (bcc), with 12.0 for each 100 of all its sites", "r²SCAN": 3.1, "PBEsol": 3.0, "LDA": 3.0}, {"member": "Rh (fcc), with 12.0 for each 100 of all its sites", "r²SCAN": 33.4, "PBEsol": 32.3, "LDA": 32.0}, {"member": "Ru (hcp), with 12.0 for each 100 of all its sites", "r²SCAN": 35.1, "PBEsol": 34.2, "LDA": 34.3}, {"member": "Ta (bcc), with 12.0 for each 100 of all its sites", "note": "Spin–orbit coupling, which these values lack, raised the resistivity of a lone defect of their sort by 37% in our other runs.", "r²SCAN": 1.8, "PBEsol": 1.6, "LDA": 1.5}, {"member": "W (bcc), with 12.0 for each 100 of all its sites", "note": "In r²SCAN, PBEsol and LDA a higher range of η moves the value by over 20%. Spin–orbit coupling, which these values lack, raised the resistivity of a lone defect of their sort by 45% in our other runs.", "r²SCAN": 3.9, "PBEsol": 3.3, "LDA": 3.1}], "agreement": {"margin": 2.0, "all methods": {"on_each_member's_sign": {"agree": 7, "disagree": 0, "too_close_to_tell": 1}, "on_each_pair's_order": {"agree": 22, "disagree": 0, "too_close_to_tell": 6}}, "PBEsol against r²SCAN": {"on_each_member's_sign": {"agree": 7, "disagree": 0, "too_close_to_tell": 1}, "on_each_pair's_order": {"agree": 22, "disagree": 0, "too_close_to_tell": 6}, "mean_difference": -0.925, "mean_absolute_difference_as_percent_of_the_mean_size": 2.3, "mean_absolute_difference_in_changes_between_members_as_percent_of_their_mean_size": 1.6}, "LDA against r²SCAN": {"on_each_member's_sign": {"agree": 7, "disagree": 0, "too_close_to_tell": 1}, "on_each_pair's_order": {"agree": 22, "disagree": 0, "too_close_to_tell": 6}, "mean_difference": -1.22, "mean_absolute_difference_as_percent_of_the_mean_size": 3.1, "mean_absolute_difference_in_changes_between_members_as_percent_of_their_mean_size": 2.2}}}]}